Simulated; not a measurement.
{"formula": "Pb2(SeO4)F2", "space_group": "C2/c", "property": "shifts of the vibrations at Γ with pressure", "method": {"name": "harmonic modes at Γ, from force constants by perturbation theory in r²SCAN, in cells with 2% less and more volume, with the shape and atoms relaxed", "program": "The DFT code, with our own scripts for the modes and their slopes", "known_error": "In our tests on 14 insulators without moments, half of 62 measured slopes, all under 10 cm⁻¹ per GPa, were met within 0.4, and nine in ten within 1.1."}, "notes": ["A Grüneisen parameter is −d ln ν/d ln V, and a slope is that times the frequency over the bulk modulus, both at zero pressure and 0 K.", "Under 50 cm⁻¹ neither a Grüneisen parameter nor a slope counts as a value, since a small error in the forces can change them much.", "In our tests, two codes' Grüneisen parameters differed by up to 0.15 for lines above 170 cm⁻¹, and mostly by up to 0.4 for those from 90 to 150, and none under 90 was compared. For a line near 90 cm⁻¹ that pressure softens fast, they were −5.9 and −4.4.", "Polar modes are taken at their transverse frequencies.", "The cell's angles change too, so the axes' changes needn't add up to the volume's.", "The vibrations are calculated without spin–orbit coupling, which can shift them with such heavy atoms.", "The remaining notes are on the crystal's structure and ground state.", "The gap in r²SCAN is typically 20 to 30% too narrow, by our tests.", "With spin–orbit coupling a gap in r²SCAN is usually too narrow, so it needn't be nearer the real one than the gap without."], "caution": "Some of these results are doubtful; see the notes after them.", "values": {"highest_mode_slope_cm-1_per_GPa": 3.2, "highest_mode_gruneisen_parameter": 0.24, "least_gruneisen_parameter_of_modes_from_50_cm-1": null, "modes": [{"frequency_cm-1": 39, "symmetry": "Au", "allowed_in": "infrared", "gruneisen_parameter": null, "slope_cm-1_per_GPa": null, "kinetic_energy_and_motion": "Pb 92%"}, {"frequency_cm-1": 40, "symmetry": "Bu", "allowed_in": "infrared", "gruneisen_parameter": null, "slope_cm-1_per_GPa": null, "kinetic_energy_and_motion": "Pb 77%"}, {"frequency_cm-1": 48, "symmetry": "Ag", "allowed_in": "Raman", "gruneisen_parameter": null, "slope_cm-1_per_GPa": null, "kinetic_energy_and_motion": "Pb 99%"}, {"frequency_cm-1": 50, "symmetry": "Bg", "allowed_in": "Raman", "gruneisen_parameter": null, "slope_cm-1_per_GPa": null, "kinetic_energy_and_motion": "Pb 81%"}, {"frequency_cm-1": 62, "symmetry": "Bg", "allowed_in": "Raman", "gruneisen_parameter": 1.7, "slope_cm-1_per_GPa": 1.6, "kinetic_energy_and_motion": "Pb 88%"}, {"frequency_cm-1": 63, "symmetry": "Ag", "allowed_in": "Raman", "gruneisen_parameter": 2.0, "slope_cm-1_per_GPa": 2.0, "kinetic_energy_and_motion": "Pb 99%"}, {"frequency_cm-1": 78, "symmetry": "Bu", "allowed_in": "infrared", "gruneisen_parameter": 3.1, "slope_cm-1_per_GPa": 3.8, "kinetic_energy_and_motion": "Pb 47%, O 26%, Se 24%"}, {"frequency_cm-1": 81, "symmetry": "Bg", "allowed_in": "Raman", "gruneisen_parameter": null, "slope_cm-1_per_GPa": null, "kinetic_energy_and_motion": "F 36%, Pb 29%, O 20%"}, {"frequency_cm-1": 82, "symmetry": "Au", "allowed_in": "infrared", "gruneisen_parameter": 2.4, "slope_cm-1_per_GPa": 3.0, "kinetic_energy_and_motion": "Pb 35%, O 35%, Se 30%; shifts SeO₄ groups"}, {"frequency_cm-1": 86, "symmetry": "Bg", "allowed_in": "Raman", "gruneisen_parameter": 1.8, "slope_cm-1_per_GPa": 2.5, "kinetic_energy_and_motion": "Se 48%, O 38%; shifts SeO₄ groups"}, {"frequency_cm-1": 88, "symmetry": "Bu", "allowed_in": "infrared", "gruneisen_parameter": 2.0, "slope_cm-1_per_GPa": 2.8, "kinetic_energy_and_motion": "O 42%, Se 29%, Pb 24%"}, {"frequency_cm-1": 96, "symmetry": "Ag", "allowed_in": "Raman", "gruneisen_parameter": 1.8, "slope_cm-1_per_GPa": 2.6, "kinetic_energy_and_motion": "Pb 42%, O 27%, Se 27%"}, {"frequency_cm-1": 103, "symmetry": "Bu", "allowed_in": "infrared", "gruneisen_parameter": 0.2, "slope_cm-1_per_GPa": 0.4, "kinetic_energy_and_motion": "O 71%, F 18%; turns SeO₄ groups"}, {"frequency_cm-1": 103, "symmetry": "Bg", "allowed_in": "Raman", "gruneisen_parameter": 1.2, "slope_cm-1_per_GPa": 1.9, "kinetic_energy_and_motion": "Pb 82%"}, {"frequency_cm-1": 111, "symmetry": "Au", "allowed_in": "infrared", "gruneisen_parameter": 2.1, "slope_cm-1_per_GPa": 3.6, "kinetic_energy_and_motion": "Pb 85%"}, {"frequency_cm-1": 120, "symmetry": "Ag", "allowed_in": "Raman", "gruneisen_parameter": 1.8, "slope_cm-1_per_GPa": 3.4, "kinetic_energy_and_motion": "O 42%, F 34%, Pb 23%"}, {"frequency_cm-1": 126, "symmetry": "Ag", "allowed_in": "Raman", "gruneisen_parameter": 1.6, "slope_cm-1_per_GPa": 3.2, "kinetic_energy_and_motion": "F 31%, Pb 30%, Se 20%"}, {"frequency_cm-1": 129, "symmetry": "Bg", "allowed_in": "Raman", "gruneisen_parameter": 1.8, "slope_cm-1_per_GPa": 3.5, "kinetic_energy_and_motion": "O 58%, Se 17%, F 16%"}, {"frequency_cm-1": 133, "symmetry": "Au", "allowed_in": "infrared", "gruneisen_parameter": 3.0, "slope_cm-1_per_GPa": 6.2, "kinetic_energy_and_motion": "F 80%"}, {"frequency_cm-1": 147, "symmetry": "Bu", "allowed_in": "infrared", "gruneisen_parameter": 2.4, "slope_cm-1_per_GPa": 5.4, "kinetic_energy_and_motion": "F 59%, O 36%"}, {"frequency_cm-1": 155, "symmetry": "Ag", "allowed_in": "Raman", "gruneisen_parameter": 2.5, "slope_cm-1_per_GPa": 6.2, "kinetic_energy_and_motion": "F 57%, O 34%"}, {"frequency_cm-1": 168, "symmetry": "Au", "allowed_in": "infrared", "gruneisen_parameter": 2.1, "slope_cm-1_per_GPa": 5.5, "kinetic_energy_and_motion": "O 72%, F 24%; turns SeO₄ groups"}, {"frequency_cm-1": 168, "symmetry": "Bg", "allowed_in": "Raman", "gruneisen_parameter": 1.1, "slope_cm-1_per_GPa": 2.8, "kinetic_energy_and_motion": "O 58%, F 31%"}, {"frequency_cm-1": 170, "symmetry": "Bu", "allowed_in": "infrared", "gruneisen_parameter": 1.5, "slope_cm-1_per_GPa": 4.0, "kinetic_energy_and_motion": "O 54%, F 43%"}, {"frequency_cm-1": 188, "symmetry": "Bu", "allowed_in": "infrared", "gruneisen_parameter": 2.06, "slope_cm-1_per_GPa": 6.1, "kinetic_energy_and_motion": "F 72%, O 21%"}, {"frequency_cm-1": 201, "symmetry": "Bg", "allowed_in": "Raman", "gruneisen_parameter": 1.55, "slope_cm-1_per_GPa": 4.9, "kinetic_energy_and_motion": "O 76%, F 21%; turns SeO₄ groups"}, {"frequency_cm-1": 209, "symmetry": "Au", "allowed_in": "infrared", "gruneisen_parameter": 1.2, "slope_cm-1_per_GPa": 3.9, "kinetic_energy_and_motion": "F 82%"}, {"frequency_cm-1": 218, "symmetry": "Ag", "allowed_in": "Raman", "gruneisen_parameter": 1.46, "slope_cm-1_per_GPa": 5.0, "kinetic_energy_and_motion": "F 84%, O 15%"}, {"frequency_cm-1": 226, "symmetry": "Bg", "allowed_in": "Raman", "gruneisen_parameter": 1.39, "slope_cm-1_per_GPa": 4.9, "kinetic_energy_and_motion": "F 94%"}, {"frequency_cm-1": 234, "symmetry": "Au", "allowed_in": "infrared", "gruneisen_parameter": 1.08, "slope_cm-1_per_GPa": 4.0, "kinetic_energy_and_motion": "F 85%"}, {"frequency_cm-1": 247, "symmetry": "Ag", "allowed_in": "Raman", "gruneisen_parameter": null, "slope_cm-1_per_GPa": null, "kinetic_energy_and_motion": "F 87%"}, {"frequency_cm-1": 261, "symmetry": "Bu", "allowed_in": "infrared", "gruneisen_parameter": 0.66, "slope_cm-1_per_GPa": 2.7, "kinetic_energy_and_motion": "F 82%"}, {"frequency_cm-1": 268, "symmetry": "Bg", "allowed_in": "Raman", "gruneisen_parameter": 1.04, "slope_cm-1_per_GPa": 4.4, "kinetic_energy_and_motion": "F 85%"}, {"frequency_cm-1": 329, "symmetry": "Au", "allowed_in": "infrared", "gruneisen_parameter": 0.2, "slope_cm-1_per_GPa": 1.0, "kinetic_energy_and_motion": "O 98%; bends SeO₄ groups"}, {"frequency_cm-1": 348, "symmetry": "Ag", "allowed_in": "Raman", "gruneisen_parameter": 0.3, "slope_cm-1_per_GPa": 1.6, "kinetic_energy_and_motion": "O 95%; bends SeO₄ groups"}, {"frequency_cm-1": 354, "symmetry": "Ag", "allowed_in": "Raman", "gruneisen_parameter": 0.48, "slope_cm-1_per_GPa": 2.6, "kinetic_energy_and_motion": "O 97%; bends SeO₄ groups"}, {"frequency_cm-1": 369, "symmetry": "Au", "allowed_in": "infrared", "gruneisen_parameter": 0.04, "slope_cm-1_per_GPa": 0.3, "kinetic_energy_and_motion": "O 72%, Se 27%; bends SeO₄ groups"}, {"frequency_cm-1": 378, "symmetry": "Ag", "allowed_in": "Raman", "gruneisen_parameter": 0.14, "slope_cm-1_per_GPa": 0.8, "kinetic_energy_and_motion": "O 78%, Se 22%; bends SeO₄ groups"}, {"frequency_cm-1": 390, "symmetry": "Au", "allowed_in": "infrared", "gruneisen_parameter": 0.57, "slope_cm-1_per_GPa": 3.5, "kinetic_energy_and_motion": "O 88%; bends SeO₄ groups"}, {"frequency_cm-1": 391, "symmetry": "Bu", "allowed_in": "infrared", "gruneisen_parameter": 0.16, "slope_cm-1_per_GPa": 1.0, "kinetic_energy_and_motion": "O 73%, Se 26%; bends SeO₄ groups"}, {"frequency_cm-1": 421, "symmetry": "Bg", "allowed_in": "Raman", "gruneisen_parameter": 0.18, "slope_cm-1_per_GPa": 1.2, "kinetic_energy_and_motion": "O 80%, Se 19%; bends SeO₄ groups"}, {"frequency_cm-1": 428, "symmetry": "Bg", "allowed_in": "Raman", "gruneisen_parameter": 0.29, "slope_cm-1_per_GPa": 2.0, "kinetic_energy_and_motion": "O 81%, Se 17%; bends SeO₄ groups"}, {"frequency_cm-1": 438, "symmetry": "Bu", "allowed_in": "infrared", "gruneisen_parameter": 0.23, "slope_cm-1_per_GPa": 1.6, "kinetic_energy_and_motion": "O 82%; bends SeO₄ groups"}, {"frequency_cm-1": 791, "symmetry": "Bu", "allowed_in": "infrared", "gruneisen_parameter": 0.41, "slope_cm-1_per_GPa": 5.0, "kinetic_energy_and_motion": "O 80%, Se 20%; stretches Se–O antisymmetrically"}, {"frequency_cm-1": 813, "symmetry": "Ag", "allowed_in": "Raman", "gruneisen_parameter": 0.38, "slope_cm-1_per_GPa": 4.8, "kinetic_energy_and_motion": "O 88%; stretches Se–O"}, {"frequency_cm-1": 818, "symmetry": "Au", "allowed_in": "infrared", "gruneisen_parameter": 0.34, "slope_cm-1_per_GPa": 4.4, "kinetic_energy_and_motion": "O 87%; stretches Se–O"}, {"frequency_cm-1": 833, "symmetry": "Au", "allowed_in": "infrared", "gruneisen_parameter": 0.23, "slope_cm-1_per_GPa": 3.0, "kinetic_energy_and_motion": "O 92%; stretches Se–O"}, {"frequency_cm-1": 833, "symmetry": "Bg", "allowed_in": "Raman", "gruneisen_parameter": 0.38, "slope_cm-1_per_GPa": 4.9, "kinetic_energy_and_motion": "O 77%, Se 22%; stretches Se–O antisymmetrically"}, {"frequency_cm-1": 839, "symmetry": "Ag", "allowed_in": "Raman", "gruneisen_parameter": 0.25, "slope_cm-1_per_GPa": 3.2, "kinetic_energy_and_motion": "O 92%; stretches Se–O"}, {"frequency_cm-1": 853, "symmetry": "Bg", "allowed_in": "Raman", "gruneisen_parameter": 0.27, "slope_cm-1_per_GPa": 3.6, "kinetic_energy_and_motion": "O 77%, Se 23%; stretches Se–O antisymmetrically"}, {"frequency_cm-1": 864, "symmetry": "Bu", "allowed_in": "infrared", "gruneisen_parameter": 0.24, "slope_cm-1_per_GPa": 3.2, "kinetic_energy_and_motion": "O 77%, Se 23%; stretches Se–O antisymmetrically"}], "bulk_modulus_GPa": 64, "percent_change_of_axes_for_1_percent_of_volume": {"a": 0.35, "b": 0.34, "c": 0.26}}, "structure": {"cell": {"a": 14.172, "b": 4.613, "c": 8.825, "beta": 108.74}, "sites": [["Pb", "8f", 0.1606, 0.0108, 0.0781], ["Se", "4e", 0, 0.4592, 0.25], ["O", "8f", 0.0072, 0.2448, 0.4043], ["O", "8f", 0.1016, 0.3431, 0.7922], ["F", "8f", 0.2472, 0.4508, 0.6198]], "relaxed_in": "r²SCAN", "starting_structure": "a calculated one from the Open Quantum Materials Database"}, "ground_state": {"method": "r²SCAN", "program": "dft", "energy_above_hull_meV_per_atom": 0, "magnetic_order": "none"}, "notes_on_the_results": {"notes": ["The lines at 81 and 247 cm⁻¹ move too unevenly on the two sides to have a single slope. Squeezing and stretching give Grüneisen parameters of 4.65 and 2.64 at 81 cm⁻¹; 1.43 and 0.80 at 247 cm⁻¹. Any other figure for such a line is the mean of the two sides', and counts as no value.", "A separate calculation of its harmonic spectrum, by frozen waves, found no imaginary mode at its own wavevectors."]}, "run_times": {"this_property": ["r²SCAN relaxation in a fixed cell, 9 runs (18 atoms, 144 k-points): from 10 s (1 step) to 31 s (5 steps) on 16 vCPUs (AMD EPYC), summing to 3.4 min.", "r²SCAN DFPT Γ-point phonons with their ground state, 3 runs (18 atoms, 36 k-points): 26 to 42 s each on 16 vCPUs, summing to 96 s.", "Together these used 80 vCPU-minutes."]}}